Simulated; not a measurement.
{"formula": "Y4Ir4Ga", "space_group": "C2/m", "property": "electric field gradients and quadrupole couplings", "method": {"name": "r²SCAN", "program": "dft", "known_error": "These runs use's own PAW data, which differ from the ground state's."}, "notes": ["The gradients are for atoms at rest. Vzz is the tensor's principal value of largest size. A coupling is the size of eQVzz/h, for the isotope's tabulated quadrupole moment Q (Stone, IAEA, INDC(NDS)-0833, 2021). A site's number counts its element's sites in the structure's order.", "Spin–orbit coupling is left out, which can move the gradients at and beside Ir. In our tests it moved some heavy elements' by next to nothing, and Bi's in Bi₂Se₃ by over half."], "caution": "Some of these results are doubtful; see the notes after them.", "values": {"sites": {"Y1": {"Vzz_1e21_V_per_m2": 2.37, "asymmetry": 0.15}, "Y2": {"Vzz_1e21_V_per_m2": 6.58, "asymmetry": 0.86}, "Ir1": {"Vzz_1e21_V_per_m2": 23.4, "asymmetry": 0.74, "Vzz_axis": "along b", "isotope": "191Ir", "quadrupole_coupling_size_MHz": 462, "highest_NQR_line_MHz": 251}, "Ir2": {"Vzz_1e21_V_per_m2": -29.1, "asymmetry": 0.78, "Vzz_axis": "towards a neighbouring Ir", "isotope": "191Ir", "quadrupole_coupling_size_MHz": 574, "highest_NQR_line_MHz": 315}, "Ga": {"Vzz_1e21_V_per_m2": 13.9, "asymmetry": 0.43, "isotope": "69Ga", "quadrupole_coupling_size_MHz": 57.3, "highest_NQR_line_MHz": 29.5}}}, "structure": {"cell": {"a": 10.426, "b": 4.095, "c": 9.463, "beta": 111.13}, "sites": [["Y", "4i", 0.1089, 0, 0.3863], ["Y", "4i", 0.2461, 0, 0.8355], ["Ir", "4i", 0.39, 0, 0.3787], ["Ir", "4i", 0.458, 0, 0.1359], ["Ga", "2a", 0, 0, 0]], "relaxed_in": "r²SCAN", "starting_structure": "a guess, made by putting other elements into another crystal's structure, and relaxing or resizing it with learned potentials"}, "ground_state": {"method": "r²SCAN", "program": "dft", "energy_above_hull_meV_per_atom": 10, "magnetic_order": "none"}, "notes_on_the_results": {"notes": ["By Löwdin's projections in the DFT code, Ir1's d orbitals hold 8.14 electrons, and dxy + dx²−y² − (dxz + dyz)/2 − dz² is −0.17, with z along the axis of Vzz; Ir2's d orbitals hold 8.18 electrons, and dxy + dx²−y² − (dxz + dyz)/2 − dz² is +0.13, with z along the axis of Vzz. These counts move charge from anions to cations, so they compare only between sites with like neighbours, and to about 0.03 electron. A positive imbalance makes Vzz more positive, but uneven p orbitals, which aren't counted, often outweigh it.", "The gradient at Ir1 and Ir2 is less sure than the known error says.", "At Y1, Y2 and Ga, a coarser mesh of k-points may change the gradient by up to a quarter, or by 0.04 × 10²¹ V/m² where it is small.", "Where the asymmetry is near 1, Vzz's sign and axis say little."]}, "run_times": {"this_property": ["r²SCAN single point with electric field gradients (9 atoms, 2,304 k-points): 46 s on 16 vCPUs (Intel Xeon).", "r²SCAN single point with electric field gradients on a coarser k-mesh as a check (9 atoms, 1,024 k-points): 2.8 min on 4 vCPUs (Intel Xeon).", "r²SCAN single point (9 atoms, 480 k-points): 16 s on 16 vCPUs (AMD EPYC).", "Together these used 28 vCPU-minutes."]}}